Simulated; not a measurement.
{"formula": "NiP2Se6", "space_group": "C2", "property": "orbital make-up of the electronic states", "method": {"name": "r²SCAN+rVV10, with Löwdin's projections of the states", "program": "our DFT code", "known_error": "In our tests on 61 crystals, our DFT code and VASP agreed within 0.05 eV on a centre and 1 point on a share nine times in ten, but another choice of orbitals often changes a share by 10 to 60% of itself, and typically moves a centre by 0.1 eV, or by 0.3 for an early metal's d and 0.7 for a metal's p."}, "notes": ["Our DFT code projects the states on free atoms' orbitals, made orthogonal by Löwdin's method, and our own script averages over energy, so counts and shares are approximate.", "A shell's centre is the mean energy of the middle 80% of its filled states, over all its element's atoms, and its marks are the means around their 10% and 90% points. Its count includes its share of the bonds, so a formally empty shell has one too.", "Energies are from the valence-band top, and states are counted down to −12 eV, or −17 for P 3p and Se 4p. A shell may have gaps between its marks, so its centre is a mean and needn't be a level. Weight in a distant band can pull a mark far out, and the centre too.", "The shares of the highest filled and the lowest empty state are means over any states that are degenerate with them. Those within 0.3 eV can differ, since a flatter band nearby can outweigh that state.", "The rest of the states lies in shells that aren't named, such as most elements' outer s, or in no orbital, as between the atoms. Most metals' empty p shells aren't projected on, so their neighbours' counts and shares take in part of that weight.", "These states are calculated without spin–orbit coupling, which would split Se 4p."], "caution": "The crystal's structure or ground state is in some doubt; see the notes after the results.", "structure": {"cell": {"a": 6.084, "b": 10.543, "c": 6.838, "beta": 106.07}, "sites": [["Ni", "2a", 0, 0, 0], ["P", "4c", 0.0515, 0.667, 0.1648], ["Se", "4c", 0.2271, 0.8501, 0.245], ["Se", "4c", 0.224, 0.1511, 0.2422], ["Se", "4c", 0.2265, -0.001, 0.7591]], "relaxed_in": "r²SCAN+rVV10", "starting_structure": "a calculated one from the Alexandria database"}, "values": {"filled_shells": {"Ni 3d": {"electrons_per_atom": 8.6, "centre_eV": -2.66, "lower_mark_eV": -3.9, "upper_mark_eV": -1.3}, "P 3p": {"electrons_per_atom": 3.1, "centre_eV": null, "lower_mark_eV": null, "upper_mark_eV": -2.1}, "Se 4p": {"electrons_per_atom": 4.3, "centre_eV": -2.75, "lower_mark_eV": -6.4, "upper_mark_eV": -0.5}}, "shares_within_0.3_eV_of_the_valence_band_top_percent": {"Se 4p": 88, "Ni 3d": 5, "P 3p": 3, "the rest": 4}, "shares_within_0.3_eV_of_the_conduction_band_bottom_percent": {"Se 4p": 61, "Ni 3d": 31, "P 3p": 4, "the rest": 4}, "shares_of_the_highest_filled_state_percent": {"Se 4p": 91, "Ni 3d": 3, "P 3p": 1, "the rest": 5}, "shares_of_the_lowest_empty_state_percent": {"Se 4p": 54, "Ni 3d": 36, "P 3p": 5, "the rest": 5}}, "ground_state": {"method": "r²SCAN+rVV10", "program": "our DFT code", "energy_above_hull_meV_per_atom": 45, "magnetic_order": "none"}, "notes_on_the_results": {"notes": ["Part of P 3p lies far down, among the s bands, which pull its lower mark down to −13.5 eV, and can pull its centre too, which comes out at −6.55 eV, so neither is given as a value.", "The remaining notes are on the crystal's structure and ground state.", "In r²SCAN+rVV10, a gap as narrow as this crystal's is often half the real one, or less."]}, "run_times": {"this_property": ["Our DFT code, r²SCAN+rVV10 single point with density of states (9 atoms, 180 k-points, 1,089-point k-mesh for the density of states): 61 s on 16 vCPUs (AMD EPYC)."]}}